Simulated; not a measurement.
{"formula": "AgSnVO5", "space_group": "C2/c", "property": "Bader charges", "method": {"name": "r²SCAN, with Bader's analysis of the density", "program": "our DFT code", "known_error": "In our tests on over 100 crystals, our DFT code's and VASP's mean charges of an element differed by 0.01 e in the median, and by about 0.3 e at most, in perchlorates, where our DFT code's match a calculation with all the electrons."}, "notes": ["Sites are numbered by element in the order of the structure's list, and are given only where an element's atoms differ by 0.05 e or more.", "A Bader charge is not an oxidation state: in a salt it's usually smaller, and in an alloy it also counts how the atoms share the space.", "Our own script averages the atoms' charges, and gives any maximum of the density on a bond between two like atoms of a non-metal or metalloid to those atoms.", "The values leave out spin–orbit coupling.", "The remaining notes are on the crystal's structure and ground state.", "r²SCAN puts Cu's and Ag's filled d levels too high, so such a compound's gap is typically 0.8 to 1.5 eV too narrow, and can close."], "values": {"mean_charges_e": {"Ag": 0.74, "Sn": 2.65, "V": 2.29, "O": -1.14}, "charges_of_unlike_sites_e": {"O1": -1.24, "O2": -1.1, "O3": -1.12}, "mean_basin_volumes_Å3": {"Ag": 19.0, "Sn": 9.8, "V": 7.5, "O": 14.3}}, "structure": {"cell": {"a": 7.106, "b": 9.016, "c": 7.356, "beta": 113.69}, "sites": [["Ag", "4e", 0, 0.3307, 0.25], ["Sn", "4a", 0, 0, 0], ["V", "4e", 0, 0.6734, 0.25], ["O", "4e", 0, 0.0801, 0.25], ["O", "8f", 0.0937, 0.2123, 0.6206], ["O", "8f", 0.1925, 0.4366, 0.9112]], "relaxed_in": "r²SCAN", "starting_structure": "a calculated one from the Alexandria database"}, "ground_state": {"method": "r²SCAN", "program": "our DFT code", "energy_above_hull_meV_per_atom": 33, "magnetic_order": "none"}, "run_times": {"this_property": ["Our DFT code, r²SCAN single point with Bader charges (16 atoms, 175 k-points): 12 s on 16 vCPUs (AMD EPYC)."]}}